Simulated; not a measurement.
{"formula": "CoCl2·6H2O", "space_group": "C2/m", "property": "orbital make-up of the electronic states", "method": {"name": "r²SCAN+U+rVV10 (U = 2.3 eV on Co), with Löwdin's projections of the states", "program": "our DFT code", "known_error": "In our tests on eleven compounds of Cr to Ni, VASP's U, which acts on other orbitals than our DFT code's, gave the d states 1 to 9 points more of the valence edge, in one made the lowest empty state another band's, and moved the d states' centre up by up to 0.4 eV and the anion's p down by up to 0.6 in the five where those were compared, while another choice of orbitals often changes a share by 10 to 60% of itself."}, "notes": ["Our DFT code projects the states on free atoms' orbitals, made orthogonal by Löwdin's method, and our own script averages over energy, so counts and shares are approximate.", "A shell's centre is the mean energy of the middle 80% of its filled states, over all its element's atoms, and its marks are the means around their 10% and 90% points. Its count includes its share of the bonds, so a formally empty shell has one too.", "What a shell has below the lowest energy that is counted, as in the 2s bands of N, O and F, is left out, so its count can be short.", "Energies are from the valence-band top, and states are counted down to −12 eV. A shell may have gaps between its marks, so its centre is a mean and needn't be a level. Weight in a distant band can pull a mark far out, and the centre too.", "The U lowers the filled states of the shell that it acts on and raises the empty ones, so these figures depend on its size.", "The shares of the highest filled and the lowest empty state are means over any states that are degenerate with them. Those within 0.3 eV can differ, since a flatter band nearby can outweigh that state.", "The rest of the states lies in shells that aren't named, such as most elements' outer s, or in no orbital, as between the atoms. Most metals' empty p shells aren't projected on, so their neighbours' counts and shares take in part of that weight.", "The remaining notes are on the crystal's structure and ground state.", "In our tests on oxides, the gap in r²SCAN with a U missed measured ones by 0.5 eV on average, and was about as often too wide as too narrow.", "r²SCAN+U+rVV10 can choose the wrong magnetic order, or give one to a crystal that really has none."], "caution": "The crystal's structure or ground state is in some doubt; see the notes after the results.", "values": {"filled_shells": {"Co 3d": {"electrons_per_atom": 7.2, "centre_eV": -2.06, "lower_mark_eV": -4.9, "upper_mark_eV": -0.1}, "O 2p": {"electrons_per_atom": 5.0, "centre_eV": -4.54, "lower_mark_eV": -7.8, "upper_mark_eV": -1.7}, "H 1s": {"electrons_per_atom": 0.4, "centre_eV": -7.33, "lower_mark_eV": -8.0, "upper_mark_eV": -4.0}, "Cl 3p": {"electrons_per_atom": 5.6, "centre_eV": -1.41, "lower_mark_eV": -2.9, "upper_mark_eV": -0.6}}, "shares_within_0.3_eV_of_the_valence_band_top_percent": {"Co 3d": 58, "Cl 3p": 32, "O 2p": 8, "H 1s": 1, "the rest": 1}, "shares_within_0.3_eV_of_the_conduction_band_bottom_percent": {"Co 3d": 95, "O 2p": 3, "the rest": 1}, "shares_of_the_highest_filled_state_percent": {"Co 3d": 64, "Cl 3p": 28, "O 2p": 7, "the rest": 1}, "shares_of_the_lowest_empty_state_percent": {"Co 3d": 95, "O 2p": 3, "the rest": 1}}, "structure": {"cell": {"a": 10.326, "b": 6.977, "c": 6.429, "beta": 123.36}, "sites": [["Co", "2a", 0, 0, 0], ["O", "4i", 0.2885, 0, 0.7079], ["O", "8j", 0.0341, 0.2044, 0.2607], ["H", "4i", 0.1857, 0, 0.555], ["H", "4i", 0.274, 0, 0.8465], ["H", "8j", 0.0561, 0.2687, 0.7592], ["H", "8j", 0.1056, 0.3088, 0.2831], ["Cl", "4i", 0.2798, 0, 0.1808]], "relaxed_in": "r²SCAN+U+rVV10 (U = 2.3 eV on Co)", "starting_structure": "a calculated one from the Materials Project"}, "ground_state": {"method": "r²SCAN+U+rVV10", "program": "our DFT code", "energy_above_hull_meV_per_atom": 0, "magnetic_order": "antiferromagnetic"}, "notes_on_the_results": {"notes": ["The remaining notes are on the crystal's structure and ground state.", "The electrons with a U may settle in several states, and this is the lowest that a search found in this cell."]}, "run_times": {"this_property": ["Our DFT code, r²SCAN+U+rVV10 single point with density of states (42 atoms, 75 k-points, 600-point k-mesh for the density of states, spin-polarised): 92 s on 16 vCPUs (AMD EPYC)."]}}